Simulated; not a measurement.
{"material": "amorphous Si₈₉Sr₁₁ oxynitride with 63% N", "family": "silicate glasses and oxynitrides", "design": {"base": "Si", "second": "Sr", "second_percent": 11, "third": null, "third_percent": 0, "fourth": null, "fourth_percent": 0, "nitrogen": 63}, "nominal_atomic_percent": {"N": 37.15, "O": 21.82, "Si": 36.52, "Sr": 4.51}, "method": "One cell of this glass, which learned potentials quenched from the melt and DFT then relaxed. One cell's values scatter about the glass's. Springs kept the hot anions from pairing. So fast a quench leaves more disorder than a real glass has, and the composition may really crystallise or unmix. VASP then calculated the cells in r²SCAN+rVV10 at one k-point, without spin. A cell counts as relaxed if no force is over 0.15 eV/Å. A learned potential proposes how the ions follow a strain or a field, and directions in which it slides are pinned. That can leave one cell's modulus a fifth too high. The moduli are Voigt's averages, an upper bound. Neighbours are counted within 1.32 times the cation's usual distance to its three nearest anions, and their means are over the cations. The mean bond length averages each kind of bond's median. The formation energy is from the elements' crystals and molecules, whose runs had their own cutoff and k-meshes, with no correction. The electrons' responses are plain r²SCAN's. The spectrum is of independent electrons on a finer mesh, with the empty bands raised by HSE06's shift. Tauc's line is fitted where α is 30,000 to 200,000 per cm, and no gap is given where it ends well below the cells' lowest transitions. The index is at 633 nm, from ε∞ in a finite field, with that spectrum's dispersion.", "check_against_measurements": {"summary": "Against measurements on dense films and bulk glasses of oxides and oxynitrides, this method's mean error, and its root-mean-square error in a change, were: density 1% low and 5% (45 cases); Young's modulus 18% low and 21% (29 cases); index 1% high and 3% (34 cases); dielectric constant κ 3% low and 37% (76 cases); Tauc gap 13% low and 23% (31 cases, and 1 with no value). Over amorphous materials of all sorts, they were 1% high and 2% for 50 bond lengths, and 1% high and 13% for 53 coordination numbers. No formation energy or thermal conductivity was compared.", "properties": {"density": {"bar": "met", "least_change_taken_as_resolved": "12%"}, "Young's modulus": {"bar": "missed, with an error in a change of 21% (23% among films), against a bar of 11% and 64% for predicting no change", "least_change_taken_as_resolved": "26%"}, "refractive index": {"bar": "missed, with an error in a change of 4.1% among films, against a bar of 3.5% and 19% for predicting no change", "least_change_taken_as_resolved": "7%"}, "dielectric constant κ": {"bar": "missed, with an error in a change of 37% (45% among films), against a bar of 15% and 90% for predicting no change", "least_change_taken_as_resolved": "45%"}, "Tauc gap": {"bar": "missed, with an error in a change of 23%, against a bar of 9% and 39% for predicting no change", "least_change_taken_as_resolved": "26%"}, "mean bond length": {"bar": "missed, with an error in a change of 2.7% among films, against a bar of 2% and 22% for predicting no change", "least_change_taken_as_resolved": "4%"}, "mean coordination number": {"bar": "missed, with an error in a change of 13% (15% among films), against a bar of 10% and 69% for predicting no change", "least_change_taken_as_resolved": "17%"}}}, "atoms_in_the_cell": {"N": 38, "O": 22, "Si": 37, "Sr": 5}, "density_g_per_cm3": 3.052, "youngs_modulus_gpa": 151.161, "mean_coordination": 4.357, "mean_bond_length_angstrom": 1.915, "formation_energy_ev_per_atom": -1.743, "static_dielectric_constant": 8.381, "refractive_index": 1.852, "tauc_gap_ev": 4.388, "bulk_modulus_gpa": 86.446, "shear_modulus_gpa": 62.538, "electronic_dielectric_constant": 3.343, "hse06_gap_between_levels_at_gamma_ev": 4.027, "failures": [], "structure_from_the_learned_potential": {"cubic_cell_side_angstrom": 10.897, "positions_angstrom": {"N": [[2.823, 0.172, 1.271], [8.54, 8.878, 9.763], [6.651, 2.506, 1.289], [0.546, 5.397, 7.44], [4.156, 6.495, 8.959], [7.924, 3.207, 9.81], [3.2, 6.076, 6.227], [1.557, 1.336, 9.907], [4.717, 6.719, 0.923], [10.112, 3.502, 0.882], [7.124, 8.014, 1.245], [6.003, 4.757, 2.698], [2.835, 4.194, 7.888], [6.253, 2.351, 4.278], [2.324, 10.636, 6.534], [4.125, 0.559, 9.626], [0.76, 6.353, 1.265], [0.466, 4.274, 3.177], [8.037, 9.325, 6.836], [1.556, 10.626, 3.761], [1.411, 8.029, 6.564], [1.63, 6.856, 3.872], [8.378, 3.861, 3.303], [6.572, 10.733, 5.384], [7.694, 1.286, 7.614], [10.744, 9.609, 8.192], [8.574, 10.781, 1.178], [0.81, 7.431, 9.412], [6.651, 0.238, 2.643], [9.891, 5.45, 9.765], [5.605, 9.119, 10.551], [9.659, 7.215, 7.59], [8.231, 9.081, 3.709], [4.013, 0.385, 4.071], [2.145, 3.493, 5.383], [3.473, 8.665, 4.968], [6.891, 0.687, 10.217], [8.412, 4.668, 7.275]], "O": [[8.393, 6.5, 3.164], [0.358, 1.152, 7.455], [6.662, 6.739, 9.761], [9.606, 8.387, 1.535], [7.825, 4.914, 0.614], [10.559, 10.434, 5.629], [5.83, 10.207, 8.079], [2.214, 2.225, 2.983], [4.559, 6.595, 3.663], [9.608, 1.19, 9.567], [0.215, 3.226, 8.759], [5.39, 4.468, 10.494], [2.256, 9.605, 9.85], [0.136, 1.976, 4.566], [6.143, 8.108, 4.994], [6.977, 5.467, 5.129], [0.002, 9.736, 0.005], [1.609, 4.98, 10.114], [3.029, 4.992, 2.274], [4.859, 8.886, 2.603], [9.494, 0.505, 3.542], [5.529, 4.84, 7.258]], "Si": [[1.294, 3.047, 4.091], [2.101, 4.765, 6.356], [5.161, 6.104, 10.219], [7.113, 8.161, 10.397], [2.862, 10.282, 4.991], [4.009, 5.502, 7.668], [5.552, 10.657, 9.688], [6.656, 3.139, 2.88], [9.596, 5.572, 8.038], [8.263, 10.572, 2.859], [4.794, 8.122, 4.069], [9.86, 3.942, 2.428], [7.081, 0.845, 1.029], [8.03, 1.594, 9.228], [0.487, 6.15, 10.543], [0.667, 10.503, 6.925], [6.977, 5.043, 6.654], [0.049, 0.358, 4.301], [9.32, 9.531, 0.321], [5.418, 8.294, 1.196], [0.734, 9.113, 9.584], [6.776, 3.752, 0.079], [1.455, 5.721, 2.676], [5.761, 0.749, 4.11], [9.158, 8.783, 8.044], [2.322, 7.35, 5.318], [2.724, 0.26, 10.483], [0.195, 1.597, 9.023], [0.507, 7.206, 7.644], [8.314, 7.929, 2.434], [4.542, 5.669, 2.336], [1.323, 4.388, 8.649], [7.413, 5.3, 3.558], [7.029, 10.772, 7.079], [7.363, 9.188, 5.205], [2.771, 0.667, 2.829], [9.083, 4.221, 10.648]], "Sr": [[1.488, 8.71, 1.954], [3.668, 8.763, 7.927], [8.663, 2.357, 5.614], [3.22, 1.755, 7.585], [1.792, 3.1, 0.775]]}}, "structure_relaxed_by_dft": {"cubic_cell_side_angstrom": 10.872, "positions_angstrom": {"N": [[2.841, 0.232, 1.224], [8.511, 8.863, 9.737], [6.621, 2.514, 1.318], [0.571, 5.367, 7.423], [4.13, 6.488, 8.94], [7.875, 3.217, 9.814], [3.19, 6.054, 6.217], [1.487, 1.288, 9.852], [4.69, 6.707, 0.941], [10.071, 3.483, 0.897], [7.103, 8.006, 1.253], [5.993, 4.76, 2.723], [2.854, 4.141, 7.869], [6.169, 2.359, 4.313], [2.295, 10.689, 6.517], [4.086, 0.543, 9.498], [0.758, 6.333, 1.266], [0.469, 4.26, 3.187], [8.04, 9.313, 6.813], [1.563, 10.6, 3.716], [1.402, 8.023, 6.544], [1.635, 6.844, 3.862], [8.351, 3.833, 3.336], [6.558, 10.701, 5.366], [7.57, 1.325, 7.604], [10.728, 9.585, 8.17], [8.551, 10.765, 1.175], [0.819, 7.41, 9.391], [6.635, 0.253, 2.649], [9.872, 5.433, 9.747], [5.566, 9.095, 10.534], [9.64, 7.18, 7.567], [8.238, 9.061, 3.696], [4.002, 0.381, 4.066], [2.182, 3.457, 5.376], [3.468, 8.656, 4.989], [6.828, 0.699, 10.213], [8.431, 4.596, 7.255]], "O": [[8.403, 6.477, 3.155], [0.176, 1.167, 7.377], [6.631, 6.72, 9.738], [9.595, 8.373, 1.52], [7.804, 4.929, 0.64], [10.545, 10.372, 5.574], [5.834, 10.137, 8.066], [2.233, 2.228, 2.966], [4.536, 6.592, 3.672], [9.531, 1.184, 9.533], [0.182, 3.218, 8.739], [5.349, 4.463, 10.506], [2.272, 9.557, 9.862], [0.164, 1.965, 4.541], [6.147, 8.085, 4.974], [6.99, 5.488, 5.144], [0.009, 9.719, 10.87], [1.615, 4.946, 10.089], [3.021, 4.957, 2.286], [4.842, 8.885, 2.613], [9.465, 0.533, 3.532], [5.526, 4.825, 7.247]], "Si": [[1.321, 3.044, 4.076], [2.108, 4.732, 6.347], [5.124, 6.097, 10.21], [7.086, 8.141, 10.375], [2.837, 10.267, 4.98], [4.004, 5.481, 7.656], [5.518, 10.625, 9.66], [6.619, 3.133, 2.919], [9.592, 5.532, 8.017], [8.247, 10.556, 2.852], [4.779, 8.115, 4.077], [9.828, 3.915, 2.449], [7.062, 0.862, 1.04], [7.958, 1.613, 9.217], [0.49, 6.123, 10.517], [0.638, 10.514, 6.901], [6.99, 5.012, 6.656], [0.056, 0.351, 4.265], [9.299, 9.524, 0.31], [5.394, 8.279, 1.207], [0.747, 9.091, 9.558], [6.745, 3.766, 0.12], [1.454, 5.7, 2.672], [5.741, 0.749, 4.101], [9.148, 8.751, 8.025], [2.318, 7.331, 5.314], [2.705, 0.273, 10.402], [0.143, 1.587, 8.963], [0.52, 7.183, 7.628], [8.309, 7.904, 2.423], [4.527, 5.653, 2.355], [1.341, 4.331, 8.629], [7.411, 5.288, 3.575], [7.007, 10.74, 7.061], [7.366, 9.163, 5.19], [2.785, 0.672, 2.799], [9.052, 4.223, 10.639]], "Sr": [[1.454, 8.684, 1.926], [3.658, 8.759, 7.924], [8.738, 2.335, 5.671], [3.581, 1.798, 7.313], [1.763, 3.047, 0.753]]}}, "run_times": ["melt and quench on the learned potential PET-MAD-S 1.6 (with VASP's single points, to correct its pressure), 6 runs (98 to 103 atoms): 4,886 to 5,483 s each on 4 vCPUs (AMD EPYC).", "r²SCAN+rVV10 relaxation in VASP, 6 runs (98 to 103 atoms): 187 to 1,903 s each on 16 vCPUs (AMD EPYC, Intel Xeon).", "r²SCAN response to a field in VASP, 4 runs (98 to 102 atoms): 1,285 to 1,693 s each on 16 vCPUs (AMD EPYC).", "r²SCAN+rVV10 force constants in VASP, 4 runs (98 to 102 atoms): 441 to 693 s each on 16 vCPUs (AMD EPYC, Intel Xeon).", "r²SCAN+rVV10 elastic constants in VASP, 6 runs (98 to 103 atoms): 539 to 1,366 s each on 16 vCPUs (AMD EPYC, Intel Xeon).", "HSE06 levels in VASP, 4 runs (98 to 102 atoms): 139 to 166 s each on 16 vCPUs (AMD EPYC).", "r²SCAN optical spectrum in VASP, 4 runs (98 to 102 atoms): 589 to 737 s each on 16 vCPUs (AMD EPYC, Intel Xeon).", "r²SCAN response to a field in VASP (again, by damped steps, as the Born charges had missed their sum rule) (98 atoms): 1,887 s on 16 vCPUs (AMD EPYC)."]}